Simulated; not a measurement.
{"property": "migration barrier of a dopant or an impurity", "host": "HfO2", "host_structure": "polar orthorhombic", "guest": "Ru", "defect": "interstitial Ru", "charge": 2, "unpaired_electrons": 0, "choice_of_charge": "A rough first look in r²SCAN tried the charges +4, +3, +2 and +1. This one was taken as the lowest of those over part of the gap. It needn't be the stable one at a given Fermi level.", "definition": "The highest point of the lowest path that was found on which the guest can travel without end in at least one direction, counted from the defect's lowest form (a form is a relaxed local minimum), at a fixed charge and spin. As for diffusion in equilibrium, the path needn't pass through that form, though a guest that starts there has to get out of it first. The guest may take a host atom's site while that atom stays beside it (within 3.3 Å for the lowest form, unless the path has a lower one, and about 4.7 Å on the way, or 0.3 Å more in the larger cell). It leaves out the energy to form the defect, and any trapping at others.", "method": "Plane-wave PAW DFT in our DFT code, on the host's r²SCAN lattice, with the supercell fixed and all atoms free. Forms were relaxed from many starts and joined by climbing-image elastic bands, in r²SCAN at 420 eV, in 96 sites with one mean-value k-point. The search then went on from its low forms and hops in 288 sites with the Γ point. In all it took 194 relaxations and 175 bands in r²SCAN. r²SCAN's barrier is from single points on the deciding structures, at 520 eV with one mean-value k-point. HSE06's adds to each of those the change from r²SCAN to HSE06 in the 96-site cell, where both relaxed the forms and the bands. HSE06 had no search of its own. The barrier has no spin polarisation. Single points at 420 eV, with the searches' k-points, then tested the lowest form and the highest saddle against r²SCAN's triplet and, if that lay under 2.5 eV above, against a start with opposite spins. Warnings about magnetism can come from those. A charged cell has a uniform background, and no correction, which would nearly cancel in a barrier. There is no zero-point, thermal, spin–orbit or added dispersion term.", "known_errors": "Against measured barriers of interstitials, r²SCAN missed 13 in covalent semiconductors, mostly silicon, by 0.11 eV on average (at worst 0.75 too low); 5 of H, Li and He in TiO₂, SnO₂ and In₂O₃ by 0.42 eV on average (at worst 1.15 too low); and 10 loosely measured ones, most in nitrides, by 0.43 eV on average (at worst 1.15 too low). HSE06 did about as well. None was of a halogen or in HfO₂, ZrO₂ or Al₂O₃, and a measured barrier can include trapping or be along a harder direction. The search can miss a lower form or path. A second one, with other random starts and twice the effort, moved 3 of 97 barriers by over 0.1 eV. VASP, on the same structures, came within 0.02 eV of 18 r²SCAN barriers of closed-shell defects in hosts with a gap, on average, and 0.11 at worst.", "migration_barrier_eV": {"r2SCAN": 3.6, "HSE06": 3.8}, "r2SCAN_barrier_is_for_travel": "along [0 0 1]", "directions": {"about": "These are r²SCAN's as relaxed, and those by extent count from form A. Directions and planes are in the conventional cell, and stand for their equivalents, which together may span more dimensions than one path does. All but the lowest had a lighter search, and so are upper bounds.", "r2SCAN_barriers_by_extent_of_travel_eV": {"along [0 0 1]": 3.6, "within the (0 1 0) plane": 4.07, "in all three dimensions": 4.83}}, "path": {"about": "Structures and energies here are r²SCAN's as relaxed, before the final single points, and energies count from form A. A letter stands for all of a form's copies by symmetry, and a hop may be taken either way. Up to five of the lowest forms are listed, with those on the path. Other atoms than those named may lie well off their sites.", "forms": {"A": {"r2SCAN_energy_eV": 0.0, "is": "Ru between the sites. Nearest to the guest are 6 O at 2.01 to 2.14 Å."}, "B": {"r2SCAN_energy_eV": 1.5, "is": "Ru between the sites. Nearest to the guest are 6 O at 1.99 to 2.18 Å."}, "C": {"r2SCAN_energy_eV": 1.88, "is": "Ru between the sites. Nearest to the guest are 6 O at 2.00 to 2.26 Å."}, "D": {"r2SCAN_energy_eV": 1.89, "is": "Ru between the sites. Nearest to the guest are 6 O at 2.01 to 2.19 Å and 1 Hf at 2.49 Å."}, "E": {"r2SCAN_energy_eV": 2.1, "is": "Ru 0.9 Å from a site of Hf, with a displaced Hf atom 2.5 Å from it. Nearest to the guest are 5 O at 1.95 to 2.12 Å."}, "F": {"r2SCAN_energy_eV": 2.83, "is": "Ru between the sites. Nearest to the guest are 6 O at 2.00 to 2.27 Å and 1 Hf at 2.40 Å."}, "G": {"r2SCAN_energy_eV": 3.14, "is": "Ru between the sites. Nearest to the guest are 6 O at 1.97 to 2.19 Å."}}, "hops": [{"hop": 1, "between": ["F", "A"], "largest_moves": "Ru by 1.6 Å", "r2SCAN_energies_along_it_eV": [2.83, 3.12, 3.6, 3.28, 1.96, 0.34, 0.0], "is_the_highest": true, "its_moments_or_occupations_change_on_the_way": true}, {"hop": 2, "between": ["F", "G"], "largest_moves": "O by 1.1 Å, O by 1.0 Å and Ru by 0.8 Å", "r2SCAN_energies_along_it_eV": [2.83, 2.93, 2.98, 3.19, 3.53, 3.34, 3.14]}, {"hop": 3, "between": ["A", "G"], "largest_moves": "Ru by 1.0 Å and O by 0.8 Å", "r2SCAN_energies_along_it_eV": [0.0, 0.45, 1.87, 2.57, 3.28, 3.14]}], "a_sequence_of_hops_that_repeats": [1, 2, 3], "at_the_highest_saddle": "Nearest to the guest are 5 O at 1.97 to 2.34 Å and 1 Hf at 2.33 Å."}, "r2SCAN_as_relaxed_by_sites_in_the_supercell_eV": {"96": 3.46, "288": 3.6, "96, for the larger cell's form and saddle": 3.49}, "structures": {"about": "The cells are the host's r²SCAN ones. The atoms are those within 4.5 Å of the guest, in Å from it, as r²SCAN relaxed them. The saddle needn't lie beside the lowest form.", "space_group": "Pca2_1 (29)", "conventional_cell_ang": [[5.246, 0.0, 0.0], [0.0, 5.03, 0.0], [0.0, 0.0, 5.059]], "supercell_ang": [[10.493, 0.0, 10.118], [10.493, 0.0, -10.118], [0.0, 15.091, -10.118]], "lowest_form": ["Ru 0.00 0.00 0.00", "O 1.39 0.97 -1.09", "O -1.15 -1.39 0.91", "O -0.43 -1.30 -1.54", "O -1.28 1.37 -0.88", "O -0.06 1.45 1.52", "O 1.44 -1.30 0.90", "Hf -2.52 -0.21 -0.13", "Hf 0.86 -0.11 2.54", "Hf 0.49 2.66 -0.25", "Hf 0.40 -2.76 -0.19", "Hf 0.84 -0.25 -2.86", "O 2.12 -1.50 -1.52", "Hf 3.12 -0.20 -0.21", "O 2.56 0.81 1.62", "O -2.80 0.81 1.64", "O -0.59 -1.23 3.51", "O -0.11 1.45 -3.49", "Hf -1.87 2.50 2.30", "O -3.26 -1.62 -1.48", "O -0.15 -3.60 1.60", "O -1.32 -3.62 -0.99", "Hf -1.94 -2.62 2.35", "O -0.80 3.84 1.03", "O 1.84 3.48 1.05", "O -3.65 -1.55 1.09", "Hf -1.84 2.45 -2.79", "O -0.63 3.83 -1.52", "Hf -1.83 -2.59 -2.77", "O -4.05 0.83 -1.00", "O -0.78 -1.21 -4.03", "O 3.94 1.48 -0.96", "O 2.04 3.50 -1.50", "O 2.08 -1.55 3.52", "O 2.55 0.78 -3.53", "O -1.25 1.43 4.04", "O -2.72 0.76 -3.46"], "highest_saddle": ["Ru 0.00 0.00 0.00", "O -0.95 1.67 -0.43", "O 0.52 -1.81 0.75", "O -1.93 -0.83 0.36", "O 1.76 1.24 -0.03", "Hf 1.60 -0.11 1.69", "O 1.39 -0.76 -1.72", "O -0.21 1.04 2.25", "Hf -2.03 0.17 -1.55", "O -1.03 -1.60 -2.08", "O -0.33 1.15 -2.68", "Hf 0.72 2.57 -1.34", "Hf 0.76 -2.66 -1.31", "O 3.04 -0.92 0.57", "Hf -1.47 -2.62 1.26", "Hf -1.56 2.61 1.28", "O -0.90 -1.57 3.05", "O -3.31 1.30 -0.15", "O 0.25 3.53 0.51", "Hf 3.35 0.14 -1.27", "O 2.32 1.50 -2.54", "O 2.55 1.43 2.60", "O -0.45 -3.94 -0.06", "Hf 1.05 0.18 -3.87", "O 1.76 -0.91 3.50", "O -2.89 1.48 2.43", "Hf -1.84 0.11 3.70", "O 2.22 -3.58 -0.07", "O -2.98 1.62 -2.68", "O -0.94 3.61 -2.20", "O -3.68 -0.88 -2.13", "Hf -4.24 0.18 1.25"]}, "warnings_in_any_run_including_those_set_aside": {"cutoff_below_recommended": "The cutoff of 420 eV is below the recommended 500 eV.", "changed_orbitals": "An atom's p, d or f electrons moved to other orbitals or atoms between two SCF runs.", "neb_electronic_states": "The barrier may be based on energies from two different electronic states.", "barrier_in_doubt": "The path is highest at an end point, so it has no barrier, to the accuracy of force_tolerance.", "neb_end_point": "The first end point is at least 1.870 eV higher than another geometry on the same side of the energy maximum, so the barrier from this end point is underestimated.", "lost_moment": "An atom or the cell lost its initial magnetic moment."}, "run_times": ["a first look at one charge, with several r²SCAN relaxations side by side, in our DFT code (97 atoms): 959 s on 16 vCPUs (AMD EPYC).", "a stretch of the search, which is many r²SCAN relaxations and elastic bands, in our DFT code, 9 runs (97 to 289 atoms): 2,319 to 7,534 s each on 16 vCPUs (AMD EPYC).", "r²SCAN single point, in our DFT code, 3 runs (97 atoms): 29 to 32 s each on 16 vCPUs (AMD EPYC).", "r²SCAN single point, at the higher cutoff and on the finer mesh, in our DFT code, 4 runs (289 atoms): 198 to 239 s each on 16 vCPUs (AMD EPYC).", "relaxations in r²SCAN and then in HSE06, in our DFT code (97 atoms): 127 s on 16 vCPUs (AMD EPYC).", "elastic bands in r²SCAN and then in HSE06, with their ends' relaxations, in our DFT code, 3 runs (97 atoms): 836 to 1,516 s each on 16 vCPUs (AMD EPYC).", "HSE06 single point, in our DFT code (97 atoms): 136 s on 16 vCPUs (AMD EPYC).", "r²SCAN single points that test a closed shell against spin-polarised states, in our DFT code (289 atoms): 919 s on 16 vCPUs (AMD EPYC).", "r²SCAN and HSE06 single points that test a closed shell against spin-polarised states, in our DFT code, 2 runs (97 atoms): 711 to 797 s each on 16 vCPUs (AMD EPYC)."]}